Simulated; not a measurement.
{"formula": "VCrFeGe", "space_group": "F-43m", "property": "plasma frequency and Fermi velocity", "method": {"name": "r²SCAN", "program": "The DFT code and BoltzTraP2 26.3.1", "known_error": "In our tests on 28 metals, its plasma frequencies missed the measured ones by 13% in the median and were mostly too high, most of all in the magnets Fe and FeSn, at 1.7 and 2.6 times the measured."}, "notes": ["BoltzTraP2 interpolated the bands from 145 irreducible k-points. The sums over the Fermi surface are at 300 K, without spin–orbit coupling. The plasma frequency is Drude's, unscreened. All electrons are taken to have one mean free path λ, which isn't calculated. Correlations that make electrons heavier are left out.", "These are the figures of the magnetic order that is given, and can change much with that order.", "The remaining notes are on the crystal's structure and ground state.", "r²SCAN puts the magnetic metals Cr, Fe and Co too low in energy beside many of their compounds, so one that has been made can seem unstable, most of all where that element is among its competing phases.", "r²SCAN can give a metal moments that are too large, or that the real one lacks, and can choose the wrong order."], "structure": {"cell": {"a": 5.764}, "sites": [["V", "4a", 0, 0, 0], ["Cr", "4c", 0.25, 0.25, 0.25], ["Fe", "4d", 0.75, 0.75, 0.75], ["Ge", "4b", 0.5, 0.5, 0.5]], "relaxed_in": "r²SCAN", "starting_structure": "a calculated one from the Open Quantum Materials Database"}, "values": {"plasma_frequency_eV": 2.76, "rms_fermi_velocity_1e5_m_per_s": 2.65, "resistivity_times_mean_free_path_1e-16_ohm_m2": 18.1, "spin_polarisation_of_current_percent": -100}, "ground_state": {"method": "r²SCAN", "program": "dft", "energy_above_hull_meV_per_atom": 146, "magnetic_order": "ferrimagnetic"}, "notes_on_the_results": {"notes": ["The mean plasma frequency is 0.00 eV for the majority spin and 2.76 eV for the minority spin, which add in squares. In these sums the two spins have 0.00 and 0.50 states per eV and atom. With one relaxation time, the current's spin polarisation is 100%, in favour of the minority spin."]}, "run_times": {"this_property": ["r²SCAN single point with band energies, 3 runs (4 atoms, 16×16×16 k-mesh, spin-polarised): from 32 s (bands at 72 k-points) to 53 s (bands at 320 k-points) on 4 vCPUs (Intel Xeon), summing to 1.9 min.", "BoltzTraP2, band interpolation and Boltzmann transport, 2 runs (4 atoms, 9 bands): 6 s (72 irreducible k-points) and 7 s (145 irreducible k-points) on 4 vCPUs (AMD EPYC).", "Together these used 8.7 vCPU-minutes."]}}